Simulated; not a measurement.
{"molecule": "GaMe3(SMe2)", "what": "The cross section and rate for the ionisation of (dimethyl sulfide)trimethylgallium by electrons, with its polarisability, in the gas", "formula": "C5H15GaS", "ligands": {"Me": "methyl", "SMe2": "dimethyl sulfide"}, "about": "Each species is calculated as one molecule in vacuum, in its lowest form found. Molecules are chosen to fill series, and some have never been made.", "series": ["The ions of MMe3(SMe2), in the gas", "The ions of Ga(SMe2)X3, in the gas", "The ions of GaMe3L (L neutral), in the gas"], "method": {"structure": "The lowest form found of the neutral, a singlet, from starts that the learned potential OrbMol-v2 proposed. It was relaxed in ωB97X-D3(BJ), in PySCF.", "cross_section": "The binary-encounter-Bethe (BEB) model of Kim and Rudd (Phys. Rev. A 50, 3954), a formula with no fitted constant, on the binding and kinetic energies of Hartree–Fock orbitals from PySCF 2.15.1. Those are in def2-TZVP. The level with the largest share (99%) of the orbital that ωB97X-D3(BJ)'s ion lacks is moved to ωB97M-V's vertical ionisation energy, as is any that lies above that, and the others keep Hartree–Fock's energies, which are often too deep. The rates depend strongly on those levels, so they're rougher than the peak. It's the total over all the ions that a collision gives, but leaves out excitation followed by autoionisation. Orbitals of like energies are listed together. Atoms beyond Ne have that basis uncontracted, and SBKJC core potentials, after Huo and Kim (Chem. Phys. Lett. 319, 576). Ionisation from those cores is left out.", "on_G₀W₀'s_levels": "The same sum, on ωB97X-D3(BJ)'s orbitals in that basis, with their binding energies from PySCF's G₀W₀ (density-fitted, by analytic continuation), and with no level moved. Each estimates a band of the photoelectron spectrum, without spin–orbit coupling, though beyond about 20 eV a real band often breaks up into satellites. Levels that DFT puts deeper than 40 eV only keep DFT's energies, and are marked so. A level's make-up is Löwdin's, in the free atoms' orbitals.", "dipole_and_polarisability": "ωB97M-V without its VV10 term, in PySCF, with all electrons in x2c-TZVPPall and diffuse functions. The polarisability is the electronic part alone, from the dipole in small static fields."}, "checks_against_measurements": ["On 13 measured peak cross sections of main-group molecules (etchants, CO2 and halides of Si, Ga, Ge and Sn), BEB on Hartree–Fock's levels is off by a mean of 1.54 Å² (20.6%), and it misses the limits that were set beforehand (20% in values, 50% in their differences, and 85% of those with the right sign). Its mean signed error is -9.8%, and its largest is 3.71 Å². Its differences between related molecules are 38% off, and 10 of the 11 that are clearly not zero have the right sign. On those 13, BEB on G₀W₀'s levels is off by 22.7%, and misses the limits too. On 7 more (alcohols, oxides of nitrogen and C2H2), which are too few to judge, the two are off by 12.5% and 20.6%, or 16.1% and 19.5% with a rough value for SiMe4.", "The rates, and the cross sections away from the peak, aren't checked.", "On 240 measured photoelectron bands up to 20 eV, of 50 small closed-shell molecules with no metal (matched in order), G₀W₀ is off by a mean of 0.24 eV (1.6%) and at most 1.0 eV, which passes the limit of 3% that was set beforehand. On 58 measured first bands of closed shells, many with heavy atoms, G₀W₀ is off by a mean of 0.15 eV (1.3%) and at most 0.5 eV, which passes the limit of 3% that was set beforehand. Radicals' aren't checked.", "On 16 measured polarisabilities (of hydrides, halides, three metallocenes and OsO4), ωB97M-V is off by a mean of 0.31 Å³ (3.6%), which passes the limit of 6% that was set beforehand, as do its trends. It had no case like this one, so this counts as unchecked."], "vertical_ionisation_energy_eV": {"ωB97M-V": 8.85, "PBE0-D3(BJ)": 8.58, "r²SCAN-D4": 8.42, "B2GP-PLYP-D3(BJ)": 8.77, "CCSD(T)": 8.92}, "Hartree–Fock_orbitals_[binding_eV,kinetic_eV,electrons]": [[9.7, 34.6, 4, "moved to the ionisation energy"], [10.3, 26.4, 2], [12.6, 26.2, 2], [13.8, 26.2, 6], [14.2, 24.9, 6], [14.4, 28.9, 2], [14.5, 24.1, 2], [16.1, 26.9, 2], [16.5, 26.0, 2], [17.3, 23.5, 4], [22.8, 26.5, 2], [24.0, 38.0, 4], [24.6, 33.8, 2], [26.6, 34.1, 2], [29.9, 73.4, 2], [30.2, 347.2, 8], [30.5, 296.2, 2], [121.4, 166.8, 6], [177.3, 88.6, 2], [305.2, 435.9, 10]], "BEB_cross_section_Å²": {"10 eV": 0.391, "12 eV": 1.32, "15 eV": 3.26, "20 eV": 8.16, "30 eV": 15.1, "50 eV": 20.7, "70 eV": 21.7, "100 eV": 21.0, "200 eV": 16.5, "500 eV": 9.76, "1000 eV": 5.97}, "its_peak": {"eV": 72, "Å²": 21.7}, "BEB_rate_coefficient_for_Maxwellian_electrons_m³_per_s": {"kT = 2 eV": {"value": 6.8e-16, "with_the_methods'_highest_and_lowest_ionisation_energies": [6.6e-16, 8.5e-16]}, "kT = 3 eV": {"value": 4.9e-15, "with_the_methods'_highest_and_lowest_ionisation_energies": [4.9e-15, 5.6e-15]}, "kT = 5 eV": {"value": 3e-14, "with_the_methods'_highest_and_lowest_ionisation_energies": [3e-14, 3.3e-14]}, "kT = 10 eV": {"value": 1.5e-13, "with_the_methods'_highest_and_lowest_ionisation_energies": [1.5e-13, 1.6e-13]}}, "on_G₀W₀'s_levels": {"G₀W₀_levels_[binding_eV,kinetic_eV,electrons,make-up]": [[9.1, 37.2, 4, "72% C 2p"], [9.7, 27.9, 2, "68% S 3p"], [11.9, 27.4, 2, "43% S 3p, 29% C 2p"], [13.0, 27.3, 6, "58% C 2p, 39% H 1s"], [13.4, 25.5, 8, "56% C 2p, 30% H 1s"], [13.6, 29.8, 2, "56% C 2p, 22% H 1s"], [15.1, 27.3, 2, "60% C 2p, 36% H 1s"], [15.4, 26.5, 2, "55% C 2p, 25% H 1s"], [16.1, 23.7, 4, "55% C 2p, 28% H 1s"], [20.4, 31.2, 2, "27% S 3s, 26% H 1s"], [21.0, 51.5, 4, "46% C 2s, 37% H 1s"], [21.5, 42.4, 2, "47% C 2s, 36% H 1s"], [23.6, 57.5, 2, "49% C 2s, 32% H 1s"], [24.3, 336.0, 10, "95% Ga 3d"], [25.9, 22.7, 2, "37% S 3s, 31% C 2s"], [103.6, 165.6, 6, "100% Ga 3p", "DFT's"], [154.4, 87.9, 2, "99% Ga 3s", "DFT's"], [279.3, 435.5, 10, "99% C 1s", "DFT's"]], "BEB_cross_section_Å²": {"10 eV": 0.322, "12 eV": 1.27, "15 eV": 3.82, "20 eV": 9.29, "30 eV": 16.9, "50 eV": 22.7, "70 eV": 23.7, "100 eV": 22.8, "200 eV": 18.0, "500 eV": 10.6, "1000 eV": 6.51}, "its_peak": {"eV": 70, "Å²": 23.7}, "BEB_rate_coefficient_for_Maxwellian_electrons_m³_per_s": {"kT = 2 eV": 7.1e-16, "kT = 3 eV": 5.4e-15, "kT = 5 eV": 3.4e-14, "kT = 10 eV": 1.7e-13}, "agreement": "Its first level, at 9.06 eV, is 2% above ωB97M-V's vertical ionisation energy without its spin–orbit shift. Its peak is 9% above that on Hartree–Fock's levels, and its rate at kT = 3 eV is 10% above theirs."}, "in_ωB97M-V": {"dipole_moment_D": 3.77, "mean_polarisability_Å³": 17.5}, "atoms_in_ωB97X-D3(BJ)_Å": "Ga 0.000 0.000 0.000; C -1.650 -1.087 0.216; H -2.192 -1.156 -0.742; H -2.348 -0.643 0.945; H -1.427 -2.116 0.541; C -0.222 1.972 -0.195; H -1.093 2.362 0.356; H 0.666 2.548 0.113; H -0.388 2.205 -1.261; C 1.598 -0.828 -0.848; H 2.482 -0.169 -0.819; H 1.394 -1.043 -1.911; H 1.868 -1.786 -0.373; C -0.259 1.051 3.205; S 0.812 -0.134 2.389; C 2.337 0.803 2.290; H -1.268 0.617 3.216; H -0.281 1.994 2.643; H 0.075 1.223 4.237; H 2.178 1.738 1.736; H 2.724 1.013 3.297; H 3.059 0.180 1.744", "run_times": ["ωB97X-D3(BJ) relaxations of a neutral species, with its vibrations, and its single points in four functionals and with spin–orbit coupling, and its ions at that structure, its Hartree–Fock orbitals and its dipole in small fields, in PySCF (22 atoms): 1,136 s on 8 vCPUs (Intel Xeon).", "ωB97X-D3(BJ) single points of a neutral and its cation, with the neutral's Hartree–Fock orbitals and G0W0 levels, in PySCF (22 atoms): 250 s on 8 vCPUs (Intel Xeon)."]}